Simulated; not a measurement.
{"formula": "RbLiPuCl5", "space_group": "C2/c", "property": "relaxed structure and formation energy", "method": {"name": "r²SCAN+U (U = 1 eV on Pu)", "program": "dft", "known_error": "On 18 oxides and halides of Np and Pu in our tests, each left out of the fit of its elements' energies, it missed measured formation enthalpies by 0.04 eV per atom on average, but, partly against estimated enthalpies, it put some halides 0.05 to 0.27 too low."}, "notes": ["A learned potential took the relaxation's first steps, and DFT finished it. No distortion of lower symmetry was looked for, except any that an order of spins or orbitals brings, so the crystal may be unstable against one.", "The values with spin–orbit coupling rest on a further run, with no atom moved and the spins started along c. All the others leave it out.", "The hull is built from a list of measured and predicted phases of these elements, in the same method. Most of those were relaxed by a learned potential and then loosely by DFT, which in a few left the potential's cell as it was.", "The energies of the metals with a U, and of O₂, F₂ and Cl₂, each have a shift that is fitted to measured formation enthalpies.", "The density takes Pu's mass number as 244.", "A label such as Cl1 counts that element's sites, in the structure's order.", "The formation energy is relative to bcc Rb, bcc Li, Pu's fitted energy and Cl₂'s fitted energy.", "Our list of phases has no other structure of this formula, so none was compared.", "The moments on plutonium are the spins alone, without the orbital moment, which opposes the spin and is usually as large or larger. The real moments on plutonium, and their order, may be quite different, or they may vanish. With five 5f electrons plutonium's real moment is about 1 μB at most, and with six it is zero, so a larger spin here doesn't mean a larger real moment.", "Plutonium has no stable isotope, so this crystal is radioactive.", "The formation energy isn't corrected for spin–orbit coupling.", "In our tests on NpO₂ and PuO₂, the gap in r²SCAN+U was 0.9 to 1.4 eV too narrow (against the measured gaps in McCleskey et al., J. Appl. Phys. 113, 013515, 2013).", "With spin–orbit coupling a gap in r²SCAN+U is usually too narrow, so it needn't be nearer the real one than the gap without.", "r²SCAN+U can choose the wrong magnetic order, or give one to a crystal that really has none."], "caution": "Some of these results are doubtful; see the notes after them.", "values": {"formation_energy_eV_per_atom": -2.296, "energy_above_hull_meV_per_atom": 39, "band_gap_eV": 1.96, "gap_is_direct": true, "least_direct_gap_eV": 1.96, "density_g_per_cm3": 3.35, "volume_Å3_per_atom": 31.85, "magnetic_order": "ferromagnetic", "kind_of_order_is_decided_in_this_method": false, "net_moment_μB_per_formula_unit": 5.0, "band_gap_with_spin_orbit_eV": 1.85, "dimensions_of_bonding": 3, "is_polar": false, "nearest_neighbours_Å": {"Li–Cl": 2.38, "Pu–Cl": 2.72, "Rb–Cl": 3.23}, "neighbours": {"Rb": "7 Cl (5 at 3.23 to 3.29 and 2 at 3.89 Å) [2 more Cl at 4.34 Å]", "Li": "4 Cl (2 at 2.38 and 2 at 2.42 Å) [LiCl₄ tetrahedron, angles 104 to 116°]", "Pu": "6 Cl (4 at 2.72 and 2 at 2.75 Å) [PuCl₆ octahedron, angles 85 to 95°]", "Cl1": "2 Pu at 2.75 Å (134° apart) and 1 Rb at 3.23 Å", "Cl2": "1 Li at 2.38 Å, 1 Pu at 2.72 Å and 2 Rb at 3.28 and 3.89 Å", "Cl3": "1 Li at 2.42 Å, 1 Pu at 2.72 Å and 1 Rb at 3.29 Å"}, "lowest_mixture_of_other_formulas": [{"formula": "Rb2PuCl5", "space_group": "Pnma", "share_of_atoms": 0.5, "formation_energy_eV_per_atom": -2.41, "structure_is_from": "the Materials Project"}, {"formula": "LiCl", "space_group": "Fm-3m", "share_of_atoms": 0.25, "formation_energy_eV_per_atom": -2.059, "structure_is_from": "the Materials Project"}, {"formula": "PuCl3", "space_group": "P6_3/m", "share_of_atoms": 0.25, "formation_energy_eV_per_atom": -2.461, "structure_is_from": "the Materials Project"}], "energy_above_that_mixture_meV_per_atom": 39}, "structure": {"cell": {"a": 8.935, "b": 12.208, "c": 10.124, "beta": 112.63}, "sites": [["Rb", "4e", 0, 0.3522, 0.25], ["Li", "4e", 0, 0.6913, 0.25], ["Pu", "4a", 0, 0, 0], ["Cl", "4e", 0, 0.0877, 0.25], ["Cl", "8f", 0.1099, 0.2008, 0.6133], ["Cl", "8f", 0.1896, 0.4291, 0.9255]], "relaxed_in": "r²SCAN+U (U = 1 eV on Pu)", "before_relaxation": {"source": "a calculated one from the Alexandria database", "space_group": "C2/c", "cell": {"a": 9.103, "b": 12.314, "c": 10.246, "beta": 113.7}, "sites": [["Rb", "4e", 0, 0.3456, 0.25], ["Li", "4e", 0, 0.6919, 0.25], ["Pu", "4a", 0, 0, 0], ["Cl", "4e", 0, 0.0773, 0.25], ["Cl", "8f", 0.103, 0.2014, 0.6082], ["Cl", "8f", 0.1927, 0.4318, 0.9182]]}}, "notes_on_the_results": {"notes": ["Through its 4 Cl, Li shares corners with 4 Pu. Through its 6 Cl, Pu shares corners with 4 Li and 2 Pu (Pu–Cl–Pu 134°). That count leaves out Rb.", "The magnetic order is undecided, since the lowest states are too close to rank with confidence.", "Occupations of the f shells' natural orbitals, out of 1 for each spin, with U = 1 eV on Pu: Pu, majority 1.00, 0.99 × 4, 0.07 × 2 and minority 0.04 × 2, 0.03, 0.02, 0.01 × 2, 0.00. These 5f orbitals are found without spin–orbit coupling, which would mix them, so the real states are combinations of them.", "The electrons with a U may settle in several states, and this is the lowest that a search found in this cell.", "The band gap is direct, at the zone-boundary point k = (0, 1, 0). Both edges of the gap belong to the majority spin. The valence bands are as high at Γ, to within 0.01 eV. Here k is in the reciprocal axes of the conventional cell."]}, "run_times": {"relaxation_and_ground_state": ["The learned potential PET-OMat, first guess at the structure, which DFT may not use (16 atoms): 10 s on 4 vCPUs (AMD EPYC).", "r²SCAN+U single point, 9 runs (16 atoms, spin-polarised): from 45 s (12 k-points, light settings) to 3.0 min (3×3×3 k-mesh) on 4 vCPUs (Intel Xeon), summing to 12 min.", "r²SCAN+U single point, 10 runs (spin-polarised): from 15 s (16 atoms, 3×3×3 k-mesh, light settings) to 3.6 min (32 atoms, 48 k-points) on 16 vCPUs, summing to 11 min.", "r²SCAN+U search for the lowest filling of the orbitals, 2 runs (16 atoms, 9 k-points, spin-polarised, light settings): 47 s to 2.4 min each on 4 vCPUs (Intel Xeon).", "r²SCAN+U relaxation (16 atoms, 3×3×3 k-mesh, spin-polarised, 8 steps): 2.7 min on 16 vCPUs (AMD EPYC).", "r²SCAN+U single point with band energies, 3 runs (16 atoms, spin-polarised): from 30 s (16 k-points, bands at 14 k-points) to 79 s (96 k-points, bands at 18 k-points) on 16 vCPUs (Intel Xeon), summing to 3.1 min.", "r²SCAN+U+SOC single point with band energies, 2 runs (16 atoms, 16 k-points): 3.6 min (bands at 14 k-points) and 16 min (with a search for the band edges over many further k-points) on 16 vCPUs (Intel Xeon).", "Together these used 11 vCPU-hours."]}}